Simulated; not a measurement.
{"formula": "NbFe4Sn", "space_group": "F-43m", "property": "relaxed structure and formation energy", "method": {"name": "r²SCAN", "program": "dft", "known_error": "On magnetic metals in our tests, it missed measured formation enthalpies by 0.08 eV per atom and volumes by 2% on average. Its competing phases and elements may have used any of our builds. Put on one zero, their energies agreed within 0.13 meV per atom in nine of ten, but about one magnetic run in fifty ended in another state."}, "notes": ["A learned potential took the relaxation's first steps, and DFT finished it. No distortion of lower symmetry was looked for, except any that an order of spins or orbitals brings, so the crystal may be unstable against one.", "The values with spin–orbit coupling rest on a further run, with no atom moved and the spins started along c. All the others leave it out.", "The hull is built from a list of measured and predicted phases of these elements, in the same method. Most of those were relaxed by a learned potential and then loosely by DFT, which in a few left the potential's cell as it was.", "In our tests the cohesive energies of 22 transition metals missed by 0.4 eV per atom on average, and a compound carries its elements' errors in proportion.", "The states at the Fermi level are averaged over about 0.1 eV.", "The formation energy is relative to bcc Nb, ferromagnetic bcc Fe and grey Sn.", "Our list of phases has no other structure of this formula, so none was compared.", "r²SCAN puts the magnetic metals Cr, Fe and Co too low in energy beside many of their compounds, so one that has been made can seem unstable, most of all where that element is among its competing phases. In our tests, the formation energies of CoSb, Co₂P, Zr₂Co, HfCo₂, FeGe, FeSi and Cr₃Si lay about 0.1 to 0.2 eV per atom above measured ones, but those of Pt's alloys with Cr or Fe (CrPt₃, FePt, FePt₃ and Fe₃Pt) lay about as far below. r²SCAN puts grey tin, the reference for Sn, about 0.1 eV per atom too far below white tin, the metal (against the real difference in Mehl et al., arXiv:2010.07168). So a metal's formation energy can be about 0.1 eV too high for each Sn atom, as our fit to measured intermetallics also finds, with a wide scatter. That changes its energy above the hull only where elemental Sn is a competing phase.", "r²SCAN can give a metal moments that are too large, or that the real one lacks, and can choose the wrong order."], "values": {"formation_energy_eV_per_atom": -0.039, "energy_above_hull_meV_per_atom": 17, "cohesive_energy_eV_per_atom": 4.76, "band_gap_eV": 0.0, "states_at_fermi_level_per_eV_per_atom": 0.22, "unenhanced_sommerfeld_coefficient_mJ_per_K2_per_mol_of_atoms": 0.52, "density_g_per_cm3": 8.53, "volume_Å3_per_atom": 14.12, "magnetic_order": "ferrimagnetic", "kind_of_order_is_decided_in_this_method": true, "net_moment_μB_per_formula_unit": 8.97, "formation_energy_with_spin_orbit_eV_per_atom": -0.038, "band_gap_with_spin_orbit_eV": 0.0, "states_at_fermi_level_with_spin_orbit_per_eV_per_atom": 0.23, "dimensions_of_bonding": 3, "is_polar": false, "nearest_neighbours_Å": {"Fe–Fe": 2.46, "Fe–Sn": 2.89, "Nb–Fe": 2.89}, "neighbours": {"Nb": "12 Fe at 2.89 Å and 4 Sn at 3.02 Å", "Fe": "6 Fe (3 at 2.46 and 3 at 2.47 Å), 3 Nb at 2.89 Å and 3 Sn at 2.89 Å [icosahedron]", "Sn": "12 Fe at 2.89 Å and 4 Nb at 3.02 Å"}, "lowest_mixture_of_other_formulas": [{"formula": "Fe", "share_of_atoms": 0.667}, {"formula": "Nb6Sn5", "space_group": "Immm", "share_of_atoms": 0.262, "formation_energy_eV_per_atom": -0.183, "structure_is_from": "the Materials Project"}, {"formula": "NbSn2", "space_group": "Fddd", "share_of_atoms": 0.071, "formation_energy_eV_per_atom": -0.114, "structure_is_from": "the Materials Project"}], "energy_above_that_mixture_meV_per_atom": 17}, "structure": {"cell": {"a": 6.971}, "sites": [["Nb", "4a", 0, 0, 0], ["Fe", "16e", 0.6252, 0.6252, 0.6252], ["Sn", "4c", 0.25, 0.25, 0.25]], "relaxed_in": "r²SCAN", "before_relaxation": {"source": "a calculated one from the Open Quantum Materials Database", "space_group": "F-43m", "cell": {"a": 6.869}, "sites": [["Nb", "4a", 0, 0, 0], ["Fe", "16e", 0.626, 0.626, 0.626], ["Sn", "4c", 0.25, 0.25, 0.25]]}}, "notes_on_the_results": {"notes": ["The relaxed crystal is itself among the listed phases, one from OQMD.", "It has no gap, as the valence and conduction bands overlap, by at least 0.60 eV.", "With spin–orbit coupling it has no gap, as the valence and conduction bands, of both spins together, overlap by at least 0.55 eV. Without it there is none, as they overlap by at least 0.56 eV. The two overlaps come from different k-points, so a change in them needn't all be the coupling's."]}, "run_times": {"relaxation_and_ground_state": ["The learned potential PET-OMat, first guess at the structure, which DFT may not use (6 atoms): 7 s on 4 vCPUs (AMD EPYC).", "r²SCAN single point (6 atoms, 5×5×5 k-mesh, spin-polarised): 10 s on 4 vCPUs (AMD EPYC).", "r²SCAN relaxation (6 atoms, 8×8×8 k-mesh, spin-polarised, 5 steps): 19 s on 4 vCPUs (AMD EPYC).", "r²SCAN relaxation, 2 runs (12 atoms, 216 k-points, spin-polarised): 12 s (2 steps) and 17 s (7 steps) on 16 vCPUs (AMD EPYC).", "r²SCAN single point, 14 runs: from 6 s (6 atoms, 7×7×7 k-mesh, light settings) to 24 s (12 atoms, 216 k-points, spin-polarised, light settings) on 4 vCPUs (AMD EPYC), summing to 3.6 min.", "r²SCAN single point, 2 runs (12 atoms, spin-polarised): 12 s (216 k-points, light settings) and 15 s (512 k-points) on 16 vCPUs (AMD EPYC).", "r²SCAN single point with band energies, 3 runs (6 atoms, 1,024 k-points, spin-polarised): from 14 s (bands at 9 k-points) to 23 s (bands at 96 k-points) on 4 vCPUs (AMD EPYC), summing to 52 s.", "r²SCAN single point with band energies (6 atoms, 1,024 k-points, bands at 299 k-points, spin-polarised): 21 s on 16 vCPUs (AMD EPYC).", "r²SCAN single point with density of states (6 atoms, 6×6×6 k-mesh, 12×12×12 k-mesh for the density of states, spin-polarised): 16 s on 4 vCPUs (AMD EPYC).", "r²SCAN+SOC single point with density of states (6 atoms, 6×6×6 k-mesh, 12×12×12 k-mesh for the density of states): 22 s on 16 vCPUs (AMD EPYC).", "r²SCAN+SOC single point with band energies (6 atoms, 6×6×6 k-mesh, bands at 17 k-points): 26 s on 4 vCPUs (AMD EPYC).", "Together these used 50 vCPU-minutes."]}}